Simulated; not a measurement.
{"property": "hyperfine couplings of a paramagnetic defect, as ESR and ENDOR would see them", "host": "monoclinic ZrO₂", "formula": "ZrO2", "defect": "Nb on a site of Zr next to an interstitial F", "symbol": "Nb_Zr–F_i", "charge": 1, "spin_S": "1/2", "method": "Every coupling is calculated by DFT, and not measured, in the plane-wave PAW program VASP 6.6.1 (a patched build), with the tensors as in Szász, Hornos, Marsman and Gali (Phys. Rev. B 88, 075202). Each is under its method's name: the screened hybrid HSE06; DD-PBE0, an unscreened hybrid with a share of 1/ε∞ = 0.206 of exact exchange (with ε∞ from r²SCAN in our DFT code); the meta-GGA r²SCAN; or the GGA PBEsol. With less exact exchange a trapped carrier tends to spread further. The cell has 144 sites, on r²SCAN's lattice from our DFT code, with the Γ point alone, a cutoff of 400 eV and the PAW files F, Nb_sv, O and Zr_sv_GW. The starting structure and the spin came from an earlier search over sites, shapes and spins, in r²SCAN and HSE06 in our DFT code. HSE06 relaxed it at that spin, aiming at forces under 0.05 eV/Å. Each method was then made self-consistent at that one structure and spin, from HSE06's orbitals. The contact term includes VASP's perturbative term for the core's polarisation at F, Nb and O, which VASP finds with a GGA's potential in every method. It leaves out the frozen core's polarisation at Zr. The calculation is scalar-relativistic, with no spin–orbit coupling, and so has no g shift and no orbital term. It has no vibrations either. Nuclear spins, moments and abundances are from EasySpin's table, after Stone (IAEA INDC(NDS)-0658 and 0650).", "lab_check": "For nuclei other than transition-metal guests' own, the method passed its check against 73 measured couplings of 45 centres: HSE06's median error in a coupling's size was 7%, with 65 within 30%. DD-PBE0's was 7%, r²SCAN's 10% and PBEsol's 19%. HSE06's median error in 16 measured quadrupole couplings' sizes was 8%, and 58 of 71 centres had the point group of their source's model. Signs weren't checked, and many of the measured values were read from abstracts or from others' tables. Another 8 measured centres have no finished calculation.", "known_error": "In tests in HSE06 on a few centres, the largest coupling of the atom with the most spin changed by up to 7% in a cell twice as large (5 centres, in SiC, AlN, Si₃N₄ and HfO₂), by up to 3% with a higher cutoff and finer grids (9 centres), and by under 1% when relaxed further (10). In the first two of those tests, weaker couplings changed by up to 11% and 6%. All of those were at the Γ point. For five more centres in smaller cells of InGaZnO₄, In₂O₃ and ZnO, three of them at a mean-value point, the higher cutoff and finer grids changed none by over 4%. In narrower gaps the spin reaches further, and the errors are larger: for Se⁺ in Si, in PBEsol, 512 sites on a mesh changed the nearest Si's coupling by about 20%, and a weaker one by over a factor of two. Each PAW file was tested on a few small radicals or free ions, against all-electron X2C in PySCF in the same functional, with the coupling's operator by our own code. Each isotope below has VASP's error in a for the worst test with s-like spin, and for the worst with pure p or d spin, whose a comes from polarisation alone, where there was such a test. Those errors are percentages of the all-electron HSE06 value, and a positive one lies on the side away from zero. With p or d spin, much of r²SCAN's and PBEsol's difference from HSE06 in a is this error in the core's treatment, so b and the atoms' spins compare the functionals more fairly. The field gradients weren't tested in that way. Quadrupole couplings of B, Zn, Ga, Ge and In may be somewhat off. Searching 61 defects again, with three times the random moves, found a lower state at 7 of their 183 stable charges (4%).", "definitions": "Couplings are for H = S·A·I, with the state's whole spin S, and include the sign of the isotope's magnetic moment. The isotropic part a is the contact term. The axial part b is half of the dipolar principal value of largest size, so an axial tensor has a + 2b along its axis and a − b across it. At g = 2, 28.0 MHz splits a line by 1 mT. Vzz is the electric field gradient's principal value of largest size, and η is |Vxx − Vyy|/|Vzz|. In the methods other than HSE06, b and Vzz are from the principal values whose axes lie nearest to HSE06's. An atom's spin is the net spin, in electrons, of all the space that is nearer to it than to any other atom, so a vacancy's is shared among its neighbours. The parts by angular momentum are those within its PAW sphere, which misses much of a diffuse orbital and can take in some of a neighbour's. Places are in Å from the defect's middle. They and the axes are in the Cartesian frame of the primitive cell below. A small v is a vacancy.", "notes": ["The search met a lower state, at this charge or another, in which the host had rearranged further or another defect had formed. That state wasn't taken as a start.", "A small a of Zr is rough, and wasn't used in finding the point group. The couplings were calculated with VASP's fine grid doubled. "], "structure_in_HSE06": {"in_words": "One Nb lies on a 7-fold site of Zr, with 7 O at 1.91 to 2.33 Å. One F lies between the sites, with 5 O at 2.11 to 2.56 Å and 3 Zr at 2.25 to 2.44 Å. Those two atoms are 3.61 Å apart.", "atoms_as_element_x_y_z_spin": ["Nb 0.88 1.29 0.90 0.00", "F -0.88 -1.29 -0.90 0.09", "O -0.78 0.37 0.78 0.00", "O -0.18 2.76 1.53 0.00", "O 1.55 -0.18 2.17 0.00", "O 0.17 1.89 -0.94 0.00", "O 2.42 2.30 -0.08 0.00", "O -0.08 -0.26 -2.56 0.74", "O 2.01 2.25 2.47 0.00", "Zr -1.56 0.81 -1.30 0.00", "O 1.95 -0.32 -0.39 0.00", "Zr -1.95 -1.40 1.22 0.00", "Zr 1.32 -1.85 -1.80 -0.01", "O 0.26 -3.49 -1.13 0.00", "O -3.13 -0.30 -0.35 0.00", "O -2.71 -2.91 -0.13 0.00", "O -0.25 -2.49 1.53 0.00", "O -2.22 -2.96 -2.78 0.00", "O -2.65 -0.31 -2.98 0.00"]}, "spin_on_all_atoms_by_element": {"HSE06": {"F": 0.09, "Nb": 0.0, "O": 0.94, "Zr": -0.03}, "DD-PBE0": {"F": 0.09, "Nb": 0.0, "O": 0.93, "Zr": -0.02}, "r²SCAN": {"F": 0.09, "Nb": 0.0, "O": 0.93, "Zr": -0.02}, "PBEsol": {"F": 0.1, "Nb": 0.0, "O": 0.91, "Zr": -0.01}}, "isotopes": {"¹⁹F": {"I": "1/2", "γ/2π_MHz/T": 40.078, "natural_abundance_percent": 100.0, "tests_on_radicals": {"with s-like spin": {"all_electron_a_in_HSE06_MHz": 999, "VASP's_error_percent": {"HSE06": -1, "r²SCAN": 7, "PBEsol": 0}}, "with pure p spin": {"all_electron_a_in_HSE06_MHz": 153, "VASP's_error_percent": {"HSE06": 32, "r²SCAN": 205, "PBEsol": 59}}, "VASP's_error_in_b_in_HSE06_percent": 1}}, "⁹³Nb": {"I": "9/2", "γ/2π_MHz/T": 10.452, "Q_barn": -0.32, "natural_abundance_percent": 100.0, "tests_on_radicals": {"with pure d spin": {"all_electron_a_in_HSE06_MHz": -672, "VASP's_error_percent": {"HSE06": -18, "r²SCAN": -32, "PBEsol": -20}}}}, "¹⁷O": {"I": "5/2", "γ/2π_MHz/T": -5.774, "Q_barn": -0.0256, "natural_abundance_percent": 0.038, "tests_on_radicals": {"with s-like spin": {"all_electron_a_in_HSE06_MHz": -275, "VASP's_error_percent": {"HSE06": 3, "r²SCAN": 15, "PBEsol": 6}}, "with pure p spin": {"all_electron_a_in_HSE06_MHz": -58.8, "VASP's_error_percent": {"HSE06": 5, "r²SCAN": 69, "PBEsol": 19}}, "VASP's_error_in_b_in_HSE06_percent": 2}}, "⁹¹Zr": {"I": "5/2", "γ/2π_MHz/T": -3.975, "Q_barn": -0.176, "natural_abundance_percent": 11.22, "tests_on_radicals": {"with pure d spin": {"all_electron_a_in_HSE06_MHz": 241, "VASP's_error_percent": {"HSE06": 16, "r²SCAN": 58}}, "with s-like spin": {"all_electron_a_in_HSE06_MHz": -255, "VASP's_error_percent": {"HSE06": -12, "r²SCAN": -9, "PBEsol": -10}}, "VASP's_error_in_b_in_HSE06_percent": 0}}}, "about_the_shells": "No symmetry was imposed on the runs. The approximate point group has those of the crystal's operations that keep the nearby atoms within 0.07 Å (0.2 Å in a flexible network, if its bonds match), and the main spins and their couplings within 15%, in HSE06 or on a mesh if one was run. Spins and tensors are averaged over it, since the supercell and its k-point often have less symmetry than the defect. Where they split like nuclei by more than that, the group found is too low. A shell is the nuclei of one element that lie about as far from the defect's middle and whose principal values match within about 5% of the largest, by symmetry or by chance. Its values are their mean, and its place, neighbours and axis are those of one of them. Only the defect's own atoms, those with the most spin and the most strongly coupled are given, and none that lies nearly as close to the defect's image in the next cell. The values are for one frozen structure, whose spin can be gathered on fewer atoms than ESR finds. A real centre that hops or tunnels between like distortions shows their average, and one on another of the host's sites may differ.", "approximate_point_group": "C1", "shells": [{"nucleus": "¹⁹F", "count": 1, "role": "the defect's own", "place_Å": "-0.88 -1.29 -0.90", "from_the_nearest_atom_with_the_most_spin_Å": 2.11, "neighbours": "2 O at 2.11 to 2.36 Å and 3 Zr at 2.25 to 2.44 Å", "spin_on_each_atom": {"HSE06": 0.088, "DD-PBE0": 0.09, "r²SCAN": 0.093, "PBEsol": 0.104}, "spin_in_its_sphere_in_HSE06": {"s": 0.004, "p": 0.082}, "isotropic_a_MHz": {"HSE06": 313, "DD-PBE0": 300, "r²SCAN": 322, "PBEsol": 231}, "core's_part_of_a_in_HSE06_MHz": -121, "axial_b_MHz": {"HSE06": 176, "DD-PBE0": 178, "r²SCAN": 183, "PBEsol": 192}, "principal_values_in_HSE06_MHz": [665, 141, 135], "axis_of_b_in_HSE06": "-0.40 -0.51 0.76"}, {"nucleus": "⁹³Nb", "count": 1, "role": "the defect's own", "place_Å": "0.88 1.29 0.90", "from_the_nearest_atom_with_the_most_spin_Å": 3.91, "neighbours": "7 O at 1.91 to 2.33 Å", "spin_on_each_atom": {"HSE06": 0.0, "DD-PBE0": 0.0, "r²SCAN": 0.0, "PBEsol": 0.0}, "isotropic_a_MHz": {"HSE06": 0.85, "DD-PBE0": 0.9, "r²SCAN": 1.18, "PBEsol": 1.38}, "core's_part_of_a_in_HSE06_MHz": 0.01, "axial_b_MHz": {"HSE06": 0.33, "DD-PBE0": 0.33, "r²SCAN": 0.33, "PBEsol": 0.33}, "principal_values_in_HSE06_MHz": [1.5, 0.56, 0.48], "axis_of_b_in_HSE06": "0.37 0.37 0.85", "quadrupole_coupling_eQVzz/h_MHz": {"HSE06": -81.4, "DD-PBE0": -81.0, "r²SCAN": -79.3, "PBEsol": -78.0}, "η_in_HSE06": 0.43}, {"nucleus": "¹⁷O", "count": 1, "role": "the one with the most spin in HSE06", "place_Å": "-0.08 -0.26 -2.56", "neighbours": "1 F at 2.11 Å, 3 Zr at 2.20 to 2.25 Å and 1 O at 2.25 Å", "spin_on_each_atom": {"HSE06": 0.736, "DD-PBE0": 0.719, "r²SCAN": 0.691, "PBEsol": 0.606}, "spin_in_its_sphere_in_HSE06": {"s": 0.013, "p": 0.627}, "isotropic_a_MHz": {"HSE06": -62.2, "DD-PBE0": -57.3, "r²SCAN": -103, "PBEsol": -40.2}, "core's_part_of_a_in_HSE06_MHz": 101, "axial_b_MHz": {"HSE06": -117, "DD-PBE0": -115, "r²SCAN": -111, "PBEsol": -95.3}, "principal_values_in_HSE06_MHz": [-297, 55.2, 55.0], "axis_of_b_in_HSE06": "-0.36 -0.44 0.82", "quadrupole_coupling_eQVzz/h_MHz": {"HSE06": -11.8, "DD-PBE0": -11.5, "r²SCAN": -10.8, "PBEsol": -8.96}, "η_in_HSE06": 0.18}, {"nucleus": "¹⁷O", "count": 1, "place_Å": "0.11 0.04 -4.78", "from_the_nearest_atom_with_the_most_spin_Å": 2.25, "neighbours": "3 Zr at 2.07 to 2.17 Å and 1 O at 2.25 Å", "spin_on_each_atom": {"HSE06": 0.175, "DD-PBE0": 0.183, "r²SCAN": 0.195, "PBEsol": 0.224}, "spin_in_its_sphere_in_HSE06": {"s": 0.007, "p": 0.155}, "isotropic_a_MHz": {"HSE06": -46.9, "DD-PBE0": -44.9, "r²SCAN": -54.2, "PBEsol": -35.5}, "core's_part_of_a_in_HSE06_MHz": 25.3, "axial_b_MHz": {"HSE06": -29.7, "DD-PBE0": -30.9, "r²SCAN": -32.6, "PBEsol": -35.4}, "principal_values_in_HSE06_MHz": [-106, -17.7, -16.8], "axis_of_b_in_HSE06": "-0.11 0.07 0.99", "quadrupole_coupling_eQVzz/h_MHz": {"HSE06": -2.37, "DD-PBE0": -2.52, "r²SCAN": -2.64, "PBEsol": -3.16}, "η_in_HSE06": 0.7}, {"nucleus": "⁹¹Zr", "count": 1, "place_Å": "-0.70 0.79 -6.65", "from_the_nearest_atom_with_the_most_spin_Å": 4.27, "neighbours": "7 O at 2.05 to 2.28 Å", "spin_on_each_atom": {"HSE06": 0.005, "DD-PBE0": 0.005, "r²SCAN": 0.005, "PBEsol": 0.007}, "spin_in_its_sphere_in_HSE06": {"s": 0.002, "p": 0.001, "d": 0.002}, "isotropic_a_MHz": {"HSE06": -8.62, "DD-PBE0": -9.09, "r²SCAN": -9.2, "PBEsol": -8.94}, "axial_b_MHz": {"HSE06": -2.55, "DD-PBE0": -2.69, "r²SCAN": -2.88, "PBEsol": -3.41}, "principal_values_in_HSE06_MHz": [-13.7, -6.1, -6.04], "axis_of_b_in_HSE06": "0.45 -0.42 0.79", "quadrupole_coupling_eQVzz/h_MHz": {"HSE06": -27.6, "DD-PBE0": -27.5, "r²SCAN": -27.2, "PBEsol": -27.0}, "η_in_HSE06": 0.12}, {"nucleus": "⁹¹Zr", "count": 1, "place_Å": "-1.19 -1.42 -4.07", "from_the_nearest_atom_with_the_most_spin_Å": 2.2, "neighbours": "7 O at 2.07 to 2.26 Å", "spin_on_each_atom": {"HSE06": -0.016, "DD-PBE0": -0.016, "r²SCAN": -0.015, "PBEsol": -0.013}, "spin_in_its_sphere_in_HSE06": {"s": -0.003, "p": -0.001, "d": -0.012}, "isotropic_a_MHz": {"HSE06": 9.2, "DD-PBE0": 8.7, "r²SCAN": 9.23, "PBEsol": 8.1}, "axial_b_MHz": {"HSE06": 0.57, "DD-PBE0": 0.54, "r²SCAN": 0.56, "PBEsol": 0.48}, "principal_values_in_HSE06_MHz": [10.3, 9.1, 8.16], "quadrupole_coupling_eQVzz/h_MHz": {"HSE06": -34.8, "DD-PBE0": -34.9, "r²SCAN": -35.0, "PBEsol": -35.0}, "η_in_HSE06": 0.33}, {"nucleus": "⁹¹Zr", "count": 1, "place_Å": "-1.56 0.81 -1.30", "from_the_nearest_atom_with_the_most_spin_Å": 2.22, "neighbours": "7 O at 2.07 to 2.29 Å and 1 F at 2.25 Å", "spin_on_each_atom": {"HSE06": -0.003, "DD-PBE0": -0.003, "r²SCAN": -0.003, "PBEsol": -0.001}, "spin_in_its_sphere_in_HSE06": {"s": -0.001, "d": -0.003}, "isotropic_a_MHz": {"HSE06": 3.65, "DD-PBE0": 3.33, "r²SCAN": 3.33, "PBEsol": 2.55}, "axial_b_MHz": {"HSE06": -1.46, "DD-PBE0": -1.46, "r²SCAN": -1.44, "PBEsol": -1.4}, "principal_values_in_HSE06_MHz": [5.41, 4.82, 0.73], "axis_of_b_in_HSE06": "0.72 -0.52 -0.46", "quadrupole_coupling_eQVzz/h_MHz": {"HSE06": 25.6, "DD-PBE0": 25.4, "r²SCAN": 24.3, "PBEsol": 24.1}, "η_in_HSE06": 0.39}, {"nucleus": "⁹¹Zr", "count": 1, "place_Å": "1.79 1.21 -4.42", "from_the_nearest_atom_with_the_most_spin_Å": 3.03, "neighbours": "7 O at 2.05 to 2.28 Å", "spin_on_each_atom": {"HSE06": -0.007, "DD-PBE0": -0.006, "r²SCAN": -0.006, "PBEsol": -0.005}, "spin_in_its_sphere_in_HSE06": {"s": -0.001, "d": -0.004}, "isotropic_a_MHz": {"HSE06": 4.53, "DD-PBE0": 4.03, "r²SCAN": 3.81, "PBEsol": 2.45}, "axial_b_MHz": {"HSE06": 0.19, "DD-PBE0": 0.17, "r²SCAN": 0.18, "PBEsol": 0.11}, "principal_values_in_HSE06_MHz": [4.91, 4.46, 4.22], "axis_of_b_in_HSE06": "0.67 0.35 -0.65", "quadrupole_coupling_eQVzz/h_MHz": {"HSE06": -21.6, "DD-PBE0": -21.5, "r²SCAN": -21.5, "PBEsol": -20.8}, "η_in_HSE06": 0.14}], "agreement_between_methods": {"about": "Each is against HSE06. The overlap is 1 − Σ|s − s′|/Σ(|s| + |s′|) over all atoms, and is 1 where their spins are the same. The counts and the mean are over the shells above that have a principal value of 5 MHz or more in HSE06, and the mean is of the changes' sizes, in the principal value whose axis lies nearest to that of HSE06's largest. DD-PBE0 has nearly HSE06's share of exact exchange in this host, so their agreement is little test.", "DD-PBE0": {"overlap_of_the_atoms'_spins": 0.98, "shells_with_the_same_sign_of_a": "6 of 6", "same_strongest_shell": true, "mean_change_in_the_largest_principal_value_percent": 4}, "r²SCAN": {"overlap_of_the_atoms'_spins": 0.96, "shells_with_the_same_sign_of_a": "6 of 6", "same_strongest_shell": true, "mean_change_in_the_largest_principal_value_percent": 7}, "PBEsol": {"overlap_of_the_atoms'_spins": 0.88, "shells_with_the_same_sign_of_a": "6 of 6", "same_strongest_shell": true, "mean_change_in_the_largest_principal_value_percent": 14}}, "host_crystal": {"space_group": "P2_1/c", "primitive_cell_Å": ["5.1534 0.0000 -0.0098", "0.0000 5.2249 0.0000", "-0.8617 0.0000 5.2606"], "supercell_matrix": [[-1, -2, -1], [1, -2, 1], [-2, 1, 1]], "nearest_image_Å": 12.5}, "run_times": ["a rough start in PBEsol or PBEsol+U, an HSE06 relaxation, and the couplings in HSE06 and then in the three other methods, in VASP (145 atoms): 9,393 s on 16 vCPUs (AMD EPYC)."]}